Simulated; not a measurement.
{"formula": "LaPtSiN", "space_group": "P4/nmm", "property": "plasma frequency and Fermi velocity", "method": {"name": "r²SCAN", "program": "The DFT code and BoltzTraP2 26.3.1", "known_error": "In our tests on 28 metals, its plasma frequencies missed the measured ones by 13% in the median and were mostly too high, most of all in the magnets Fe and FeSn, at 1.7 and 2.6 times the measured."}, "notes": ["BoltzTraP2 interpolated the bands from 164 irreducible k-points. The sums over the Fermi surface are at 300 K, without spin–orbit coupling. The plasma frequency is Drude's, unscreened. All electrons are taken to have one mean free path λ, which isn't calculated. Correlations that make electrons heavier are left out."], "structure": {"origin_choice": 2, "cell": {"a": 3.972, "c": 8.492}, "sites": [["La", "2c", 0.25, 0.25, 0.3452], ["Pt", "2a", 0.75, 0.25, 0], ["Si", "2c", 0.25, 0.25, 0.8353], ["N", "2c", 0.25, 0.25, 0.631]], "relaxed_in": "r²SCAN", "starting_structure": "a calculated one from the Alexandria database"}, "values": {"plasma_frequency_eV": 3.51, "rms_fermi_velocity_1e5_m_per_s": 4.68, "resistivity_times_mean_free_path_1e-16_ohm_m2": 19.6, "lowest_plasma_frequency_eV": 3.43, "highest_plasma_frequency_eV": 3.67, "resistivity_times_mean_free_path_along_best_axis_1e-16_ohm_m2": 16.9, "resistivity_times_mean_free_path_along_worst_axis_1e-16_ohm_m2": 21.2}, "ground_state": {"method": "r²SCAN", "program": "dft", "energy_above_hull_meV_per_atom": 20, "magnetic_order": "none"}, "notes_on_the_results": {"notes": ["The plasma frequency is 3.43 eV in the ab plane and 3.67 along c, with a root mean square of 3.51. On their own k-mesh, these sums have 0.36 states per eV and atom at the Fermi level.", "The resistivity times λ is 21.2 × 10⁻¹⁶ Ω m² in the ab plane and 16.9 along c, with a harmonic mean of 19.6."]}, "run_times": {"this_property": ["r²SCAN single point with band energies, 2 runs (8 atoms, 384 k-points): 14 s (bands at 72 k-points) and 17 s (bands at 164 k-points) on 4 vCPUs (AMD EPYC).", "r²SCAN single point with band energies (8 atoms, 384 k-points, bands at 320 k-points): 11 s on 16 vCPUs (AMD EPYC).", "BoltzTraP2, band interpolation and Boltzmann transport, 2 runs (8 atoms, 4 bands): 4 s (164 irreducible k-points) and 5 s (72 irreducible k-points) on 4 vCPUs (AMD EPYC).", "Together these used 5.6 vCPU-minutes."]}}